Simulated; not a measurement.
{"formula": "Y3Sc2Al3", "space_group": "Immm", "property": "Bader charges", "method": {"name": "r²SCAN, with Bader's analysis of the density", "program": "our DFT code", "known_error": "In our tests on over 100 crystals, our DFT code's and VASP's mean charges of an element differed by 0.01 e in the median, and by about 0.3 e at most, in perchlorates, where our DFT code's match a calculation with all the electrons."}, "notes": ["Sites are numbered by element in the order of the structure's list, and are given only where an element's atoms differ by 0.05 e or more.", "A Bader charge is not an oxidation state: in a salt it's usually smaller, and in an alloy it also counts how the atoms share the space.", "Our own script averages the atoms' charges, and gives any maximum of the density on a bond between two like atoms of a non-metal or metalloid to those atoms.", "Electrons between the atoms, as in an electride, count as an atom's unless the density has a maximum there."], "caution": "Some of these results are doubtful; see the notes after them.", "structure": {"cell": {"a": 3.564, "b": 5.122, "c": 20.924}, "sites": [["Y", "2a", 0, 0, 0], ["Y", "4j", 0.5, 0, 0.3772], ["Sc", "4i", 0, 0, 0.2349], ["Al", "2c", 0.5, 0.5, 0], ["Al", "4j", 0.5, 0, 0.1253]], "relaxed_in": "r²SCAN", "starting_structure": "a calculated one from the Alexandria database"}, "values": {"mean_charges_e": {"Y": 1.3, "Sc": null, "Al": -1.68}, "charges_of_unlike_sites_e": {"Y1": 1.36, "Y2": 1.28, "Al1": -1.44, "Al2": -1.79}, "mean_basin_volumes_Å3": {"Y": 18.4, "Sc": 17.5, "Al": 31.8}, "electrons_outside_the_atoms_per_formula_unit": null}, "ground_state": {"method": "r²SCAN", "program": "our DFT code", "energy_above_hull_meV_per_atom": 39, "magnetic_order": "none"}, "notes_on_the_results": {"notes": ["The density has maxima away from the nuclei, whose 0.63 electrons per formula unit belong to no atom.", "Some are so faint that a small change of the density could remove them. Sc has +0.88 e with them and about +0.67 without, so its charge is not settled.", "The basins leave out 3% of the cell, where the density is under 0.001 electrons per bohr³ or belongs to no atom."]}, "run_times": {"this_property": ["Our DFT code, r²SCAN single point with Bader charges (8 atoms, 512 k-points): 31 s on 4 vCPUs (AMD EPYC)."]}}